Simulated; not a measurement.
{"formula": "Zr2CoSi", "space_group": "P2_1/m", "property": "electric field gradients and quadrupole couplings", "method": {"name": "r²SCAN", "program": "dft", "known_error": "In our tests on 74 crystals, none a known magnet or with a U, 83 quadrupole couplings lay typically 10% from the measured ones, but small ones can be far off, and in four salts with nearly degenerate d orbitals Fe's Mössbauer splittings were mostly 1.6 to 3 times too large."}, "notes": ["The gradients are for atoms at rest. Vzz is the tensor's principal value of largest size. A coupling is the size of eQVzz/h, for the isotope's tabulated quadrupole moment Q (Stone, IAEA, INDC(NDS)-0833, 2021). A site's number counts its element's sites in the structure's order.", "The gradients are those of the magnetic state, whose order, uneven filling of the orbitals or slight distortion can give a site a gradient or an asymmetry that the structure's symmetry forbids. Where it makes a site's atoms differ, the largest is given. An NQR line leaves out the hyperfine field of that order, which would split it.", "The remaining notes are on the crystal's structure and ground state.", "r²SCAN puts the magnetic metals Cr, Fe and Co too low in energy beside many of their compounds, so one that has been made can seem unstable, most of all where that element is among its competing phases.", "r²SCAN can give a metal moments that are too large, or that the real one lacks, and can choose the wrong order."], "caution": "Some of these results are doubtful; see the notes after them.", "structure": {"cell": {"a": 5.39, "b": 3.729, "c": 7.397, "beta": 110.65}, "sites": [["Zr", "2e", 0.211, 0.25, 0.4405], ["Zr", "2e", 0.2165, 0.25, 0.9132], ["Co", "2e", 0.6458, 0.25, 0.2884], ["Si", "2e", 0.6529, 0.25, 0.7892]], "relaxed_in": "r²SCAN", "starting_structure": "a calculated one from the Alexandria database"}, "values": {"sites": {"Zr1": {"Vzz_1e21_V_per_m2": -3.22, "asymmetry": 0.17, "isotope": "91Zr", "quadrupole_coupling_size_MHz": 13.7, "highest_NQR_line_MHz": 4.08}, "Zr2": {"Vzz_1e21_V_per_m2": 0.97, "asymmetry": 0.72, "isotope": "91Zr", "quadrupole_coupling_size_MHz": 4.14, "highest_NQR_line_MHz": 1.15}, "Co": {"Vzz_1e21_V_per_m2": 3.78, "asymmetry": 0.46, "Vzz_axis": "at 86° to its shortest bond (to Si)", "isotope": "59Co", "quadrupole_coupling_size_MHz": 38.4, "highest_NQR_line_MHz": 8.04}, "Si": {"Vzz_1e21_V_per_m2": 1.43, "asymmetry": 0.62}}}, "ground_state": {"method": "r²SCAN", "program": "dft", "energy_above_hull_meV_per_atom": 86, "magnetic_order": "antiferromagnetic"}, "notes_on_the_results": {"notes": ["By Löwdin's projections, Co's d orbitals hold 7.85 electrons, and dxy + dx²−y² − (dxz + dyz)/2 − dz² is −0.01, with z along the axis of Vzz. These counts move charge from anions to cations, so they compare only between sites with like neighbours, and to about 0.03 electron. A positive imbalance makes Vzz more positive, but uneven p orbitals, which aren't counted, often outweigh it.", "At Zr1, Zr2 and Si, a coarser mesh of k-points may change the gradient by up to a quarter, or by 0.04 × 10²¹ V/m² where it is small.", "The remaining notes are on the crystal's structure and ground state.", "Another structure of this formula, one from OQMD in space group Pmc2_1, lies 16 meV per atom below the crystal."]}, "run_times": {"this_property": ["r²SCAN single point with electric field gradients, 2 runs (16 atoms, spin-polarised): 1.8 min (360 k-points) and 6.6 min (768 k-points) on 16 vCPUs (Intel Xeon).", "r²SCAN single point (16 atoms, 352 k-points, spin-polarised): 2.6 min on 16 vCPUs (Intel Xeon).", "Together these used 2.9 vCPU-hours."]}}